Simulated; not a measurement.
{"formula": "Na3LiBe2H8", "space_group": "P-3m1", "property": "orbital make-up of the electronic states", "method": {"name": "r²SCAN, with Löwdin's projections of the states", "program": "our DFT code", "known_error": "In our tests on 61 crystals, our DFT code and VASP agreed within 0.05 eV on a centre and 1 point on a share nine times in ten, but another choice of orbitals often changes a share by 10 to 60% of itself, and typically moves a centre by 0.1 eV, or by 0.3 for an early metal's d and 0.7 for a metal's p."}, "notes": ["Our DFT code projects the states on free atoms' orbitals, made orthogonal by Löwdin's method, and our own script averages over energy, so counts and shares are approximate.", "A shell's centre is the mean energy of the middle 80% of its filled states, over all its element's atoms, and its marks are the means around their 10% and 90% points. Its count includes its share of the bonds, so a formally empty shell has one too.", "Energies are from the valence-band top, and states are counted down to −12 eV. A shell may have gaps between its marks, so its centre is a mean and needn't be a level. Weight in a distant band can pull a mark far out, and the centre too.", "The shares of the highest filled and the lowest empty state are means over any states that are degenerate with them. Those within 0.3 eV can differ, since a flatter band nearby can outweigh that state.", "The remaining notes are on the crystal's structure and ground state.", "The gap in r²SCAN is typically 20 to 30% too narrow, by our tests."], "caution": "Some of these results are doubtful; see the notes after them.", "structure": {"cell": {"a": 4.971, "c": 6.362}, "sites": [["Na", "1a", 0, 0, 0], ["Na", "2d", "1/3", "2/3", 0.3287], ["Li", "1b", 0, 0, 0.5], ["Be", "2d", "1/3", "2/3", 0.7705], ["H", "2d", "1/3", "2/3", 0.9899], ["H", "6i", 0.1778, 0.8222, 0.6841]], "relaxed_in": "r²SCAN", "starting_structure": "a calculated one from the Alexandria database"}, "values": {"filled_shells": {"H 1s": {"electrons_per_atom": 1.2, "centre_eV": -1.87, "lower_mark_eV": -4.5, "upper_mark_eV": -0.4}}, "shares_within_0.3_eV_of_the_valence_band_top_percent": {"H 1s": 69, "the rest": 31}, "shares_within_0.3_eV_of_the_conduction_band_bottom_percent": {"H 1s": 9, "the rest": 91}, "shares_of_the_highest_filled_state_percent": {"H 1s": 71, "the rest": 29}, "shares_of_the_lowest_empty_state_percent": {"H 1s": 6, "the rest": 94}}, "ground_state": {"method": "r²SCAN", "program": "our DFT code", "energy_above_hull_meV_per_atom": 8, "magnetic_order": "none"}, "notes_on_the_results": {"notes": ["The rest of the states lies in shells that aren't named, such as most elements' outer s, or in no orbital, as between the atoms. At the conduction-band bottom it is so large that the named shells are a poor description. Most metals' empty p shells aren't projected on, so their neighbours' counts and shares take in part of that weight."]}, "run_times": {"this_property": ["Our DFT code, r²SCAN single point with density of states (14 atoms, 144 k-points, 1,521-point k-mesh for the density of states): 4 s on 16 vCPUs (AMD EPYC)."]}}